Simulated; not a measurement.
{"formula": "Na3Tl3FeBr8", "space_group": "C2/m", "property": "refractive index and optical absorption", "method": {"name": "r²SCAN+U+rVV10 by independent particles, moved to HSE06's gap, without excitons, local fields, phonons or spin–orbit coupling", "program": "dft", "known_error": "We have no test on magnets, and in our tests on 54 other crystals with direct gaps over 1.2 eV, it missed the refractive index measured below the gap by 3% on average."}, "notes": ["In a magnet one shift for all transitions is crude, and those within an ion's own shell, which colour many such crystals, are missing. If p, d or f levels of Tl form a band edge, spin–orbit coupling mixes them, which can brighten a weak or forbidden transition, though not one that parity forbids, and can shrink the spread between polarisations.", "Spin–orbit coupling, which is left out, narrows the band gap by an estimated 0.07 eV, and may move the onsets by as much.", "The onsets share the error of HSE06's gap. In our tests on 44 magnetic insulators of 3d metals, HSE06 missed the measured gap, mostly an edge of absorption, by 0.7 eV on average, and was usually too wide.", "The remaining notes are on the crystal's structure and ground state.", "In our tests on five chlorides and bromides, the gap in r²SCAN with a U was up to 1.5 eV too narrow.", "r²SCAN+U+rVV10 can choose the wrong magnetic order, or give one to a crystal that really has none.", "With a U, an order of the d orbitals can distort a crystal far more than it really does."], "structure": {"cell": {"a": 14.562, "b": 8.414, "c": 9.066, "beta": 122.26}, "sites": [["Na", "2a", 0, 0, 0], ["Na", "4e", 0.25, 0.25, 0], ["Tl", "2d", 0, 0.5, 0.5], ["Tl", "4f", 0.25, 0.25, 0.5], ["Fe", "2b", 0, 0.5, 0], ["Br", "4i", 0.2377, 0, 0.2133], ["Br", "4i", 0.2802, 0, 0.8009], ["Br", "8j", 0.0103, 0.2721, 0.8035]], "relaxed_in": "r²SCAN+U+rVV10 (U = 2.5 eV on Fe)", "starting_structure": "a calculated one from the Alexandria database"}, "values": {"refractive_index_at_long_wavelengths": 1.92, "electronic_permittivity": 3.67, "refractive_index_at_589_nm": 1.98, "refractive_index_at_589_nm_by_polarisation": {"at 19° from a": 1.94, "at 19° from b": 1.94, "nearly perpendicular to the ab plane": 2.05}, "birefringence_at_long_wavelengths": 0.099, "birefringence_at_589_nm": 0.115, "abbe_number": 22, "onset_of_direct_absorption_at_1_per_μm_eV": 3.94, "onset_above_band_gap_eV": 0.43, "onset_of_direct_absorption_at_10_per_μm_eV": 4.78, "direct_absorption_at_589_nm_per_μm": 0, "efficiency_of_an_ideal_solar_cell_0.5_μm_thick_by_direct_absorption_percent": 0.2}, "ground_state": {"method": "r²SCAN+U+rVV10", "program": "dft", "energy_above_hull_meV_per_atom": 46, "magnetic_order": "antiferromagnetic"}, "notes_on_the_results": {"notes": ["Every transition is moved up by 0.68 eV, which makes the least direct gap 3.59 eV, as in HSE06. The band gap in HSE06 is 3.51 eV, and without phonons nothing is absorbed between the two.", "The transition across r²SCAN+U+rVV10's least direct gap is weak: its Kane energy 2|p|²/m is 0.02 eV, as a mean over polarisations. The first transition at that point whose mean Kane energy is 1 eV or more lies 0.98 eV higher.", "Direct absorption that is under 1 per μm, but can still matter in a thick piece, begins at the least direct gap of 3.59 eV.", "Some polarisation reaches 1 per μm at 3.88 eV, and each has done so by 4.14 eV. But they don't all reach it at once until 4.32 eV.", "Up to 11 eV, the mean ε₂, smoothed by 0.1 eV, has peaks of 5.1 at 6.8 eV and 4.1 at 9.4 eV.", "The remaining notes are on the crystal's structure and ground state.", "The crystal's structure is within 0.1 Å of space group R-3m.", "The crystal's relaxation began in space group R-3m with 15 atoms in the primitive cell, and didn't keep that symmetry.", "The spins lie 8.4 Å or more apart and hardly couple, so they would be paramagnetic at all but the lowest temperatures."]}, "run_times": {"this_property": ["HSE06 single point with band energies (30 atoms, 6 k-points, bands at 7 k-points, spin-polarised): 92 s on 32 vCPUs (AMD EPYC).", "r²SCAN+U+rVV10 single point with independent-particle optics (30 atoms, 48 k-points, 24-point k-mesh for the optics, 311 bands, k·p interpolation between the k-points, spin-polarised): 3.1 min on 16 vCPUs (Intel Xeon).", "r²SCAN+U+rVV10 single point with independent-particle optics (30 atoms, 48 k-points, 1 k-point for the optics, 77 empty bands, spin-polarised): 3.3 min on 16 vCPUs (AMD EPYC).", "Together these used 2.5 vCPU-hours."]}}